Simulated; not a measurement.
{"reaction": "WCl6 → WCl5 + Cl", "what": "Loss of Cl from tungsten hexachloride as a radical, in the gas", "about": "Each species is calculated as one uncharged molecule in vacuum, in its lowest form found, whatever its form in a real solid, liquid or vapour. Molecules are chosen to fill series, and some have never been made.", "series": ["Loss of Cl from MCl6 as a radical, in the gas", "Loss of X from WCl5X as a radical, in the gas", "Loss of X from WX6 as a radical, in the gas", "Loss of Cl from WCl5Z as a radical, in the gas", "Loss of Cl from WClZ5 as a radical, in the gas", "Loss of Cl from WClₙ(OH)₆₋ₙ as a radical, in the gas", "Loss of Cl from WClₙF₆₋ₙ as a radical, in the gas", "Loss of Cl from WClₙ(NH2)₆₋ₙ as a radical, in the gas", "Loss of Cl from WClₙ(NMe2)₆₋ₙ as a radical, in the gas", "Loss of Cl from WClₙ(OiPr)₆₋ₙ as a radical, in the gas", "Loss of Cl from WClₙ as a radical, in the gas"], "method": {"program": "The DFT code, in Gaussian basis sets, with all electrons and scalar relativity (X2C).", "structures": "Shapes, conformers and spins were searched with the learned potential OrbMol-v2. The lowest few of each spin were then relaxed in PBE0-D3(BJ), which also gave the harmonic vibrations. That used x2c-TZVPPall on C and H, and the energies' basis on other atoms.", "energies": "Single points on those structures, each with a search for lower electronic states, in x2c-TZVPPall (quadruple zeta from K on) with added diffuse functions, and with no counterpoise correction. Open shells are unrestricted, and so is a singlet where that lowers it. Each species has the spin that is lowest in ωB97M-V, which is the main method. ωB97M(2) is a double hybrid. Its second-order term can fail badly for a partly filled d shell, above all in the first row.", "CCSD(T)": "On restricted Hartree–Fock orbitals, in x2c-TZVPPall, plus MP2's change on going to x2c-QZVPPall with added diffuse functions. Hf to Hg instead have cc-pwCVTZ-PP and cc-pwCVQZ-PP, with core potentials. The valence is correlated, with any shells just under it, and the rest is frozen. It isn't extrapolated to a complete basis.", "thermal_terms": "An ideal gas at 1 bar, of rigid rotors with PBE0-D3(BJ)'s unscaled harmonic vibrations. The entropy of modes under about 100 cm⁻¹ is damped by Grimme's formula. Only one conformer counts, so entropies and free energies of floppy molecules are rough. All the methods share these terms, and the spin–orbit shift.", "charges_and_bond_orders": "Intrinsic charges and spin populations come from the DFT code's own form of intrinsic atomic orbitals, and bond orders are Wiberg–Mayer indices in similar orbitals.", "spin_orbit_coupling": "Its shift is that of self-consistent two-component PBE0, in a triple-zeta basis with spin–orbit core potentials on heavy atoms. A light degenerate radical has its first-order lowering instead, and a free F, Cl or Br atom has its hydride's shift plus that lowering (an atom's from the DFT code's built-in PBE atom)."}, "check_against_measurements": "On 30 measured transition metals' bond enthalpies (nearly all to F, Cl or methyl, and none of them to Zr or Hf), ωB97M-V is off by a mean of 18 kJ/mol (4.8%), and passes the marks that were set beforehand. Its changes between like molecules are 23% off, and 47 of the 49 clear ones have the right sign. The other methods' mean errors are PBE0-D3(BJ) 3.7%, r²SCAN-D4 6.2%, ωB97M(2) 5.3%, CCSD(T) 3.8% on 25. CCSD(T)'s leaves out 1 case with a free Cu atom or opposed spins, withheld by a rule made after this check showed that such values can be far off.", "check_of_the_search": "Of 139 random reactions that were searched again, with 2.5 times the effort and other random starts, 0 of 263 species and 2 of 32 saddles came out over 4 kJ/mol lower. The largest fall in a barrier was 41 kJ/mol (13%). The reaction enthalpies moved by a mean of 0.1 kJ/mol (0.04%). That leaves out 1 whose repeat hadn't ended.", "doubts": ["WCl5 has a degenerate ground state, whose spin–orbit lowering (about 13 kJ/mol to first order) is treated only roughly, and may be missed in part or wholly. Every method shares that error."], "products_less_reactants": {"enthalpy_at_298_K_kJ_per_mol": {"ωB97M-V": 183.1, "PBE0-D3(BJ)": 213.6, "r²SCAN-D4": 241.0, "ωB97M(2)": 205.3, "CCSD(T)": 196.3}, "agreement": "The 5 values agree on its sign. They span 58 kJ/mol, or 32% of ωB97M-V's.", "its_parts_kJ_per_mol": {"ωB97M-V electronic energy": 198.0, "spin–orbit shift": -13.0, "PBE0-D3(BJ) zero-point energy": -4.4, "heating to 298 K": 2.5}, "PBE0-D3(BJ)_entropy_at_298_K_J_per_mol_K": 158, "ωB97M-V_Gibbs_energy_at_1_bar_kJ_per_mol": {"298 K": 136, "500 K": 104, "700 K": 73}, "D3(BJ)_dispersion's_part_of_PBE0's_value_kJ_per_mol": 12.3}, "the_broken_bond_in_PBE0-D3(BJ)": {"ligand": "Cl", "distances_Å": {"W–Cl": 2.283}, "bond_order": 0.94, "relaxed_force_constant_N_per_m": 225, "ligand's_intrinsic_charge_e": -0.22, "ligand's_Bader_charge_e": -0.44, "electronic_energy_to_part_the_unrelaxed_fragments_kJ_per_mol": 323, "their_relaxation_afterwards_kJ_per_mol": {"the rest": -94, "the ligand": 0}}, "ceilings_on_the_rate": {"method": "A rough ceiling, as no path was searched: the equilibrium constant, times the rate at which the two products would rejoin if every collision of hard spheres 5 Å across did so, and at most kT/h. A barrier to rejoining, a change of spin or the need to line up makes the real rate lower, perhaps by powers of ten. It's the forward rate alone, in the high-pressure limit, so a small molecule at a reactor's pressure can be far slower, and a surface far faster. The rates aren't checked against measurements, and an error of 10 kJ/mol changes one 8-fold at 300 °C. The methods share their entropies, whose error can be tenfold too, and isn't in the spread.", "200 °C": {"log10_of_the_rate_per_s": {"ωB97M-V": -2.2, "PBE0-D3(BJ)": -5.5, "r²SCAN-D4": -8.6, "ωB97M(2)": -4.6, "CCSD(T)": -3.6}, "spread_across_methods_in_powers_of_ten": 6.4, "in_ωB97M-V": {"set_by": "the products' parting", "ΔH_kJ_per_mol": 183, "log10_of_the_prefactor_of_exp(−ΔH/RT)_per_s": 18.0}}, "300 °C": {"log10_of_the_rate_per_s": {"ωB97M-V": 1.3, "PBE0-D3(BJ)": -1.5, "r²SCAN-D4": -4.0, "ωB97M(2)": -0.7, "CCSD(T)": 0.1}, "spread_across_methods_in_powers_of_ten": 5.3, "in_ωB97M-V": {"set_by": "the products' parting", "ΔH_kJ_per_mol": 183, "log10_of_the_prefactor_of_exp(−ΔH/RT)_per_s": 18.0}}, "400 °C": {"log10_of_the_rate_per_s": {"ωB97M-V": 3.7, "PBE0-D3(BJ)": 1.4, "r²SCAN-D4": -0.8, "ωB97M(2)": 2.0, "CCSD(T)": 2.7}, "spread_across_methods_in_powers_of_ten": 4.5, "in_ωB97M-V": {"set_by": "the products' parting", "ΔH_kJ_per_mol": 183, "log10_of_the_prefactor_of_exp(−ΔH/RT)_per_s": 17.9}}}, "species": [{"species": "WCl6", "name": "tungsten hexachloride", "formula": "Cl6W", "spin": "singlet", "starts_relaxed": {"by the learned potential": 16, "by DFT, until clearly higher": 3}, "in_PBE0-D3(BJ)": {"bonds_to_the_centre": [{"ligand": "Cl", "count": 6, "distances_Å": {"W–Cl": 2.282}, "bond_order": 0.94, "relaxed_force_constant_N_per_m": 225, "ligand's_intrinsic_charge_e": -0.22}], "angles_degrees": {"Cl–W–Cl": [90, 180]}, "centre's_charge_e": {"intrinsic": 1.34, "Bader": 2.61}, "dipole_moment_D": 0.01, "highest_filled_level_eV": -9.13, "orbital_gap_eV": 4.0, "zero_point_energy_kJ_per_mol": 21.4, "entropy_at_298_K_J_per_mol_K": 414, "strongest_harmonic_infrared_bands_[cm⁻¹,km/mol]": [[168, 66], [376, 515]], "atoms_Å": "W 0.000 0.000 0.000; Cl -1.556 -1.599 -0.481; Cl 1.523 -1.087 -1.306; Cl 1.555 1.600 0.483; Cl -1.523 1.087 1.306; Cl 0.686 -1.212 1.808; Cl -0.686 1.213 -1.807"}}, {"species": "WCl5", "name": "tungsten pentachloride", "formula": "Cl5W", "spin": "doublet", "⟨S²⟩_in_ωB97M-V": 0.755, "starts_relaxed": {"by the learned potential": 16, "by DFT, until clearly higher": 6}, "in_PBE0-D3(BJ)": {"bonds_to_the_centre": [{"ligand": "Cl", "count": 2, "distances_Å": {"W–Cl": 2.3}, "bond_order": 0.88, "relaxed_force_constant_N_per_m": 226, "ligand's_intrinsic_charge_e": -0.32}, {"ligand": "Cl", "count": 2, "distances_Å": {"W–Cl": 2.233}, "bond_order": 1.04, "relaxed_force_constant_N_per_m": 250, "ligand's_intrinsic_charge_e": -0.21}, {"ligand": "Cl", "count": 1, "distances_Å": {"W–Cl": 2.219}, "bond_order": 1.07, "relaxed_force_constant_N_per_m": 264, "ligand's_intrinsic_charge_e": -0.18}], "angles_degrees": {"Cl–W–Cl": [89, 91, 116, 122, 177]}, "centre's_charge_e": {"intrinsic": 1.24, "Bader": 2.3}, "centre's_intrinsic_spin_population": 0.86, "dipole_moment_D": 0.67, "highest_filled_level_eV": -6.97, "orbital_gap_eV": 2.32, "zero_point_energy_kJ_per_mol": 17.0, "entropy_at_298_K_J_per_mol_K": 407, "strongest_harmonic_infrared_bands_[cm⁻¹,km/mol]": [[120, 22], [369, 156], [397, 149], [417, 9], [426, 81]], "atoms_Å": "W 0.000 0.000 0.000; Cl 0.737 0.326 -2.154; Cl -2.106 0.159 -0.725; Cl -0.787 -0.233 2.148; Cl 1.057 -1.947 0.122; Cl 0.979 1.917 0.596"}}, {"species": "Cl", "name": "chlorine atom", "formula": "Cl", "smiles": "[Cl]", "spin": "doublet", "⟨S²⟩_in_ωB97M-V": 0.752}], "run_times": ["search over shapes, conformers and spins, with the learned potential OrbMol-v2, 2 runs (6 to 7 atoms): 15 to 22 s each on 4 vCPUs (AMD EPYC).", "PBE0-D3(BJ) relaxations and vibrations, in the DFT code (7 atoms): 436 s on 8 vCPUs (AMD EPYC).", "single points in four functionals, with PBE0's charges and bond orders, in the DFT code (7 atoms): 51 s on 8 vCPUs (AMD EPYC).", "PBE0-D3(BJ) relaxations and vibrations, in the DFT code, 2 runs (1 to 6 atoms): 5 to 1,772 s each on 4 vCPUs (AMD EPYC, Intel Xeon).", "single points in four functionals, with PBE0's charges and bond orders, in the DFT code, 2 runs (1 to 6 atoms): 7 to 186 s each on 4 vCPUs (AMD EPYC, Intel Xeon).", "PBE0 single points without and with spin–orbit coupling, in the DFT code, 3 runs (2 to 7 atoms): 3 to 89 s each on 4 vCPUs (AMD EPYC).", "CCSD(T) in a triple-zeta basis, and MP2 in a quadruple-zeta one, in the DFT code, 2 runs (6 to 7 atoms): 108 to 639 s each on 16 vCPUs (AMD EPYC).", "CCSD(T) in a triple-zeta basis, and MP2 in a quadruple-zeta one, in the DFT code (1 atoms): 4 s on 4 vCPUs (AMD EPYC).", "PBE0-D3(BJ) single points of the two unrelaxed fragments, in the DFT code (6 atoms): 43 s on 4 vCPUs (AMD EPYC)."]}